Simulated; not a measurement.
{"molecule": "SiMe(NMe2)3", "what": "How tris(dimethylamino)(methyl)silane ionises, takes up an electron and breaks into ions, in the gas", "formula": "C7H21N3Si", "ligands": {"Me": "methyl", "NMe2": "dimethylamido"}, "about": "Each species is calculated as one molecule in vacuum, in its lowest form found. Molecules are chosen to fill series, and some have never been made.", "series": ["The ions of MMe(NMe2)3, in the gas", "The ions of Si(NMe2)3X, in the gas", "The ions of SiMeX3, in the gas", "The ions of SiMe₄₋ₙ(NMe2)ₙ, in the gas", "The ions of SiMe(NMe2)ₙ, in the gas", "Ions by the loss of Me from MMe(NMe2)3, in the gas", "Ions by the loss of X from Si(NMe2)3X, in the gas", "Ions by the loss of Me from SiMeX3, in the gas", "Ions by the loss of Me from SiMe₄₋ₙ(NMe2)ₙ, in the gas", "Ions by the loss of Me from SiMe(NMe2)ₙ, in the gas", "Ions by the loss of NMe2 from MMe(NMe2)3, in the gas", "Ions by the loss of NMe2 from Si(NMe2)3X, in the gas", "Ions by the loss of X from SiMeX3, in the gas", "Ions by the loss of NMe2 from SiMe₄₋ₙ(NMe2)ₙ, in the gas", "Ions by the loss of NMe2 from SiMe(NMe2)ₙ, in the gas"], "method": {"program": "PySCF 2.15.1, with density fitting. Our own code converges most of its orbitals, by direct minimisation, moves the atoms, and does some of its sums in a faster order.", "structures": "Relaxed in ωB97X-D3(BJ) and def2-TZVP (def2-SVP on C and H past 12 atoms), with core potentials beyond Kr, and with diffuse s and p functions for an anion. Differences of its forces gave the harmonic vibrations. Hirshfeld's charges and spins rest on spherical, spin-restricted Hartree–Fock atoms in their ground configurations, with fractional fillings.", "search": "A neutral's shapes, conformers and spins were searched with the learned potential OrbMol-v2, and then with DFT. Each ion was relaxed in its likely spins, first in def2-SVP, from the neutral's structure, from forms that the potential proposed and, with up to 8 atoms, from stretched and bent ones. NMe2⁺ also started with a hydrogen moved on to the radical's N, O or S. An ion is given in the lowest form that any start reached, even if its bonds changed. Other isomers weren't searched for, and may lie lower.", "energies": "Differences of single points on those structures, with all electrons and scalar relativity (X2C), in x2c-TZVPPall with diffuse s, p and d functions (on H, x2c-TZVPall with a diffuse s). Each electronic state is the lowest found in ωB97X-D3(BJ), and the other methods start from it. Open shells are unrestricted, and so is a singlet where that was found to lower it. The main method is ωB97M-V, whose VV10 term is added after convergence, and B2GP-PLYP is a double hybrid. Each species has the spin that is lowest in ωB97M-V, unless all three other functionals put another lower. PBE0, and r²SCAN more so, tend to spread a hole or an extra electron too widely, which makes such ions too stable. An anion counts only if it holds its electron, in ωB97M-V and at its own structure, since the energy of one that doesn't depends on the basis.", "shared_terms": "Every method's value includes the same spin–orbit shift, from two-component X2C with Boettger's screening, in a split-valence basis, with 30% exact and 70% non-collinear Slater exchange, whose spin part is scaled where a transition metal's spin would otherwise change. In tests that scaling itself lowered a state by up to 0.14 eV (2% of an ionisation energy), and which states had it isn't recorded. The shift can also miss much of a degenerate level's lowering, which matters most in small radicals of heavy metals. Adiabatic values and thresholds are for 0 K, with the same unscaled zero-point energies. Vertical ones have none. An affinity is positive where the anion lies below the neutral.", "neutrals_whose_search_was_refined_in_PBE0-D3(BJ)_in_dft": ["SiMe(NMe2)3", "Si(NMe2)3", "CH3", "SiMe(NMe2)2", "NMe2"]}, "checks_against_measurements": ["On 58 measured vertical ionisation energies of main-group molecules (all closed-shell, and mostly halides, hydrides and organics), ωB97M-V is off by a mean of 0.14 eV (1.3%), which passes the limit of 3% that was set beforehand, as do its trends. It had no case like this one, so this counts as unchecked.", "On 34 measured adiabatic ionisation energies of main-group molecules (mostly small hydrides, halides and alkyls, and none of Ga, In, Sn or Zn), ωB97M-V is off by a mean of 0.16 eV (1.6%), which passes the limit of 3% that was set beforehand, as do its trends. It had no case like this one, so this counts as unchecked.", "On 16 measured thresholds of dissociative ionisation (of halomethanes, three hydrides and three carbonyls), ωB97M-V is off by a mean of 0.25 eV (2.1%), which passes the limit of 3% that was set beforehand, as do its trends. It had no case like this one, so this counts as unchecked.", "Vertical affinities and the other thresholds have no check of their own."], "check_of_the_search": "120 of these molecules, of up to 25 atoms, were drawn at random and calculated again from other starts, with twice the search. Of 63 main-group ones, 59 kept their ionisation energies and adiabatic affinity within 0.05 eV (about 0.5% of an ionisation energy), and in 1 a value changed by over 0.2 eV or only one search found the ion. Of 57 with a transition metal, 54 kept their ionisation energies and adiabatic affinity within 0.05 eV (about 0.5% of an ionisation energy), and in none a value changed by over 0.2 eV or only one search found the ion.", "check_in_a_second_code": "Psi4 1.11 repeated ωB97M-V's single points for 56 small molecules drawn at random, from its own first guess and with no search for the electronic state. Of 99 adiabatic ionisation energies and affinities, 88 agree within 0.02 eV (about 0.2% of an ionisation energy, or 1% of an affinity), and 9 differ by over 0.1 eV. In 8 of those Psi4's total energies are the higher, as they would be if it stopped in a higher state. The median difference is 0.3 meV. ", "ionisation": {"vertical_ionisation_energy": {"eV": {"ωB97M-V": 7.97, "PBE0-D3(BJ)": 7.46, "r²SCAN-D4": 7.14, "B2GP-PLYP-D3(BJ)": 7.66}, "agreement": "They agree on its sign, and span 0.83 eV (10% of ωB97M-V's).", "of_which_eV": {"spin–orbit": 0.0}}, "adiabatic_ionisation_energy": {"eV": {"ωB97M-V": 7.29, "PBE0-D3(BJ)": 6.97, "r²SCAN-D4": 6.76, "B2GP-PLYP-D3(BJ)": 7.13}, "agreement": "They agree on its sign, and span 0.53 eV (7% of ωB97M-V's).", "of_which_eV": {"zero-point": 0.0, "spin–orbit": 0.0}}, "the_ion's_relaxation_from_the_neutral's_structure_in_ωB97M-V_eV": -0.68, "the_orbital_that_is_emptied_in_ωB97M-V": {"percent_on": {"N 2p": 69, "H 1s": 17, "C 2p": 8}, "rms_radius_Å": 2.3, "without_that_electron_it_is_a": "doublet"}}, "attachment": {"notes": ["At the neutral's structure, SiMe(NMe2)3⁻ isn't bound in these calculations, so no vertical affinity is given.", "No form of SiMe(NMe2)3⁻ was found that holds its electron and lies less than 1 eV above SiMe(NMe2)3, in ωB97X-D3(BJ) and without zero-point energy."]}, "breaking": {"a_threshold_is": "The least energy that an electron has to bring, for two parts at rest in their lowest forms. An ion can appear later than that, since no barrier or rate of breaking is calculated, and attachment happens only at the molecule's resonances, which aren't calculated either. A negative threshold means that the step gives out energy. To break a bond into neutrals or an ion pair, an electron usually has to excite the molecule first, which can take several eV more than the energy given. Only the breaks that are listed were calculated, and another, such as one within a ligand or the loss of H2 or HX, may need less.", "breaks": [{"parts": [{"species": "Si(NMe2)3", "name": "tris(dimethylamido)silicon", "spins": {"Si(NMe2)3": "doublet", "Si(NMe2)3⁺": "singlet", "Si(NMe2)3⁻": "singlet"}, "in_ωB97M-V_eV": {"adiabatic ionisation energy": 4.78, "adiabatic electron affinity": 1.13}}, {"species": "CH3", "name": "methyl radical", "spins": {"CH3": "doublet", "CH3⁺": "singlet", "CH3⁻": "singlet"}, "in_ωB97M-V_eV": {"adiabatic ionisation energy": 9.74, "adiabatic electron affinity": 0.05}}], "thresholds": [{"bond dissociation energy at 0 K": "SiMe(NMe2)3 → Si(NMe2)3 + CH3", "eV": {"ωB97M-V": 4.04, "PBE0-D3(BJ)": 3.77, "r²SCAN-D4": 3.56, "B2GP-PLYP-D3(BJ)": 3.86}, "agreement": "They agree on its sign, and span 0.48 eV (12% of ωB97M-V's).", "of_which_eV": {"zero-point": -0.23, "spin–orbit": 0.0}}, {"dissociative ionisation": "e⁻ + SiMe(NMe2)3 → Si(NMe2)3⁺ + CH3 + 2 e⁻", "eV": {"ωB97M-V": 8.82, "PBE0-D3(BJ)": 8.76, "r²SCAN-D4": 8.58, "B2GP-PLYP-D3(BJ)": 8.66}, "agreement": "They agree on its sign, and span 0.24 eV (3% of ωB97M-V's).", "of_which_eV": {"zero-point": -0.1, "spin–orbit": 0.0}, "dissociation_energy_of_SiMe(NMe2)3⁺_into_these_in_ωB97M-V_eV": 1.53}, {"dissociative ionisation": "e⁻ + SiMe(NMe2)3 → Si(NMe2)3 + CH3⁺ + 2 e⁻", "eV": {"ωB97M-V": 13.78, "PBE0-D3(BJ)": 13.76, "r²SCAN-D4": 13.71, "B2GP-PLYP-D3(BJ)": 13.63}, "agreement": "They agree on its sign, and span 0.15 eV (1% of ωB97M-V's).", "of_which_eV": {"zero-point": -0.18, "spin–orbit": 0.0}, "dissociation_energy_of_SiMe(NMe2)3⁺_into_these_in_ωB97M-V_eV": 6.49}, {"dissociative attachment": "e⁻ + SiMe(NMe2)3 → Si(NMe2)3⁻ + CH3", "eV": {"ωB97M-V": 2.91, "PBE0-D3(BJ)": 2.88, "r²SCAN-D4": 2.69, "B2GP-PLYP-D3(BJ)": 2.93}, "agreement": "They agree on its sign, and span 0.24 eV (8% of ωB97M-V's).", "of_which_eV": {"zero-point": -0.31, "spin–orbit": 0.0}}, {"dissociative attachment": "e⁻ + SiMe(NMe2)3 → Si(NMe2)3 + CH3⁻", "eV": {"ωB97M-V": 3.99, "PBE0-D3(BJ)": 3.85, "r²SCAN-D4": 3.69, "B2GP-PLYP-D3(BJ)": 3.9}, "agreement": "They agree on its sign, and span 0.30 eV (8% of ωB97M-V's).", "of_which_eV": {"zero-point": -0.26, "spin–orbit": 0.0}}, {"ion pair": "e⁻ + SiMe(NMe2)3 → Si(NMe2)3⁺ + CH3⁻ + e⁻", "eV": {"ωB97M-V": 8.77, "PBE0-D3(BJ)": 8.83, "r²SCAN-D4": 8.71, "B2GP-PLYP-D3(BJ)": 8.71}, "agreement": "They agree on its sign, and span 0.12 eV (1% of ωB97M-V's).", "of_which_eV": {"zero-point": -0.13, "spin–orbit": 0.0}}]}, {"parts": [{"species": "SiMe(NMe2)2", "name": "bis(dimethylamido)(methyl)silicon", "spins": {"SiMe(NMe2)2": "doublet", "SiMe(NMe2)2⁺": "singlet", "SiMe(NMe2)2⁻": "singlet"}, "in_ωB97M-V_eV": {"adiabatic ionisation energy": 5.0, "adiabatic electron affinity": 1.03}}, {"species": "NMe2", "name": "dimethylaminyl radical", "spins": {"NMe2": "doublet", "NMe2⁺": "singlet", "NMe2⁻": "singlet"}, "in_ωB97M-V_eV": {"adiabatic ionisation energy, to NMe2⁺ (rearranged)": 5.76, "adiabatic electron affinity": 0.47}, "notes": ["NMe2⁺ has 1 stretched or broken C–H bond (1.97 Å) and 1 new N–H contact at a bonding distance (1.02 Å).", "In the search's def2-SVP, the lowest form with the neutral's bonds is a triplet 3.2 eV higher, which may not be a minimum."]}], "thresholds": [{"bond dissociation energy at 0 K": "SiMe(NMe2)3 → SiMe(NMe2)2 + NMe2", "eV": {"ωB97M-V": 4.27, "PBE0-D3(BJ)": 3.95, "r²SCAN-D4": 3.79, "B2GP-PLYP-D3(BJ)": 4.17}, "agreement": "They agree on its sign, and span 0.48 eV (11% of ωB97M-V's).", "of_which_eV": {"zero-point": -0.17, "spin–orbit": 0.0}}, {"dissociative ionisation": "e⁻ + SiMe(NMe2)3 → SiMe(NMe2)2⁺ + NMe2 + 2 e⁻", "eV": {"ωB97M-V": 9.28, "PBE0-D3(BJ)": 9.15, "r²SCAN-D4": 9.01, "B2GP-PLYP-D3(BJ)": 9.21}, "agreement": "They agree on its sign, and span 0.27 eV (3% of ωB97M-V's).", "of_which_eV": {"zero-point": -0.08, "spin–orbit": 0.0}, "dissociation_energy_of_SiMe(NMe2)3⁺_into_these_in_ωB97M-V_eV": 1.99}, {"dissociative ionisation": "e⁻ + SiMe(NMe2)3 → SiMe(NMe2)2 + NMe2⁺ (rearranged) + 2 e⁻", "eV": {"ωB97M-V": 10.03, "PBE0-D3(BJ)": 9.84, "r²SCAN-D4": 9.78, "B2GP-PLYP-D3(BJ)": 9.9}, "agreement": "They agree on its sign, and span 0.25 eV (2% of ωB97M-V's).", "of_which_eV": {"zero-point": -0.02, "spin–orbit": 0.0}, "dissociation_energy_of_SiMe(NMe2)3⁺_into_these_in_ωB97M-V_eV": 2.74}, {"dissociative attachment": "e⁻ + SiMe(NMe2)3 → SiMe(NMe2)2⁻ + NMe2", "eV": {"ωB97M-V": 3.25, "PBE0-D3(BJ)": 3.16, "r²SCAN-D4": 3.01, "B2GP-PLYP-D3(BJ)": 3.33}, "agreement": "They agree on its sign, and span 0.32 eV (10% of ωB97M-V's).", "of_which_eV": {"zero-point": -0.26, "spin–orbit": 0.0}}, {"dissociative attachment": "e⁻ + SiMe(NMe2)3 → SiMe(NMe2)2 + NMe2⁻", "eV": {"ωB97M-V": 3.81, "PBE0-D3(BJ)": 3.55, "r²SCAN-D4": 3.39, "B2GP-PLYP-D3(BJ)": 3.71}, "agreement": "They agree on its sign, and span 0.42 eV (11% of ωB97M-V's).", "of_which_eV": {"zero-point": -0.24, "spin–orbit": 0.0}}, {"ion pair": "e⁻ + SiMe(NMe2)3 → SiMe(NMe2)2⁺ + NMe2⁻ + e⁻", "eV": {"ωB97M-V": 8.81, "PBE0-D3(BJ)": 8.75, "r²SCAN-D4": 8.61, "B2GP-PLYP-D3(BJ)": 8.75}, "agreement": "They agree on its sign, and span 0.20 eV (2% of ωB97M-V's).", "of_which_eV": {"zero-point": -0.16, "spin–orbit": 0.0}}]}], "notes": ["In ωB97M-V the lowest dissociative ionisation here is e⁻ + SiMe(NMe2)3 → Si(NMe2)3⁺ + CH3 + 2 e⁻, at 8.82 eV. It's the lowest in the other methods too.", "In ωB97M-V the lowest dissociative attachment here is e⁻ + SiMe(NMe2)3 → Si(NMe2)3⁻ + CH3, at 2.91 eV. It's the lowest in the other methods too."]}, "structures": [{"species": "SiMe(NMe2)3", "spin": "singlet", "in_ωB97X-D3(BJ)": {"parts": [{"part": "Si", "count": 1, "Hirshfeld_charge_e": 0.45}, {"part": "Me", "count": 1, "distances_Å": {"Si–C": 1.87}, "Hirshfeld_charge_e": -0.1}, {"part": "NMe2", "count": 3, "distances_Å": {"Si–N": 1.724}, "Hirshfeld_charge_e": -0.11}], "angles_degrees": {"C–Si–N": [109], "N–Si–N": [110]}, "zero_point_energy_eV": 7.821, "atoms_Å": "Si 0.000 0.000 0.000; C -1.647 -0.766 -0.445; H -1.897 -1.596 0.233; H -1.637 -1.164 -1.472; H -2.461 -0.027 -0.382; C 1.141 -2.480 0.466; N 1.241 -1.184 -0.171; C 2.579 -0.863 -0.616; H 1.445 -3.290 -0.223; H 1.783 -2.554 1.368; H 0.106 -2.678 0.782; H 2.943 -1.604 -1.352; H 3.310 -0.846 0.220; H 2.594 0.126 -1.095; C 0.238 1.182 -2.493; N 0.313 1.327 -1.055; C 1.012 2.521 -0.632; H -0.292 2.036 -2.955; H 1.242 1.123 -2.961; H -0.306 0.265 -2.763; H 2.060 2.546 -0.994; H 0.512 3.431 -1.014; H 1.032 2.581 0.465; C -1.115 1.422 2.099; N -0.054 0.555 1.631; C 1.091 0.518 2.513; H -0.780 2.475 2.200; H -1.491 1.099 3.088; H -1.962 1.412 1.398; H 1.554 1.518 2.645; H 0.808 0.154 3.519; H 1.859 -0.159 2.112"}}, {"species": "SiMe(NMe2)3⁺", "spin": "doublet", "⟨S²⟩_in_ωB97M-V": 0.76, "starts_relaxed": {"by the learned potential": 32, "by DFT": 2}, "in_ωB97X-D3(BJ)": {"parts": [{"part": "Si", "count": 1, "Hirshfeld_charge_e": 0.49, "Hirshfeld_spin": 0.01}, {"part": "Me", "count": 1, "distances_Å": {"Si–C": 1.843}, "Hirshfeld_charge_e": -0.01, "Hirshfeld_spin": 0.0}, {"part": "NMe2", "count": 2, "distances_Å": {"Si–N": 1.759}, "Hirshfeld_charge_e": 0.25, "Hirshfeld_spin": 0.49}, {"part": "NMe2", "count": 1, "distances_Å": {"Si–N": 1.685}, "Hirshfeld_charge_e": 0.01, "Hirshfeld_spin": 0.0}], "angles_degrees": {"C–Si–N": [112, 118], "N–Si–N": [95, 109]}, "zero_point_energy_eV": 7.819, "atoms_Å": "Si 0.000 0.000 0.000; C -1.772 -0.393 -0.319; H -2.240 -1.127 0.351; H -1.868 -0.764 -1.352; H -2.354 0.542 -0.259; C 0.442 -2.719 0.560; N 0.981 -1.457 0.084; C 2.432 -1.390 0.081; H 0.851 -3.544 -0.047; H 0.733 -2.900 1.610; H -0.651 -2.734 0.481; H 2.833 -2.189 -0.565; H 2.835 -1.551 1.098; H 2.772 -0.419 -0.296; C 1.207 0.735 -2.349; N 0.753 1.115 -1.015; C 0.547 2.551 -0.846; H 0.505 1.079 -3.130; H 2.196 1.174 -2.563; H 1.296 -0.359 -2.434; H 1.498 3.097 -0.971; H -0.173 2.947 -1.583; H 0.159 2.774 0.159; C -0.548 -0.053 2.755; N 0.270 0.466 1.673; C 1.531 1.045 2.101; H -0.731 0.746 3.492; H -0.031 -0.878 3.278; H -1.514 -0.413 2.381; H 1.333 1.879 2.795; H 2.142 0.299 2.642; H 2.094 1.422 1.239"}}], "run_times": ["ωB97X-D3(BJ) relaxations of a neutral species, with its vibrations, and its single points in four functionals and with spin–orbit coupling, and its ions at that structure, its Hartree–Fock orbitals and its dipole in small fields, in PySCF, 2 runs (28 to 32 atoms): 1,951 to 2,787 s each on 16 vCPUs (AMD EPYC).", "search over the ions' shapes, conformers and spins, with the learned potential OrbMol-v2, 5 runs (4 to 32 atoms): 24 to 278 s each on 4 vCPUs (AMD EPYC, Intel Xeon).", "ωB97X-D3(BJ) relaxations of a cation, with its vibrations, and its single points in four functionals and with spin–orbit coupling, in PySCF, 2 runs (28 to 32 atoms): 1,251 to 2,806 s each on 16 vCPUs (AMD EPYC).", "ωB97X-D3(BJ) relaxations of an anion, in PySCF (32 atoms): 287 s on 16 vCPUs (AMD EPYC).", "ωB97X-D3(BJ) relaxations of an anion, with its vibrations, and its single points in four functionals and with spin–orbit coupling, in PySCF (28 atoms): 1,355 s on 16 vCPUs (AMD EPYC).", "ωB97X-D3(BJ) relaxations of a neutral species, with its vibrations, and its single points in four functionals and with spin–orbit coupling, and its ions at that structure, its Hartree–Fock orbitals and its dipole in small fields, in PySCF, 2 runs (4 to 9 atoms): 35 to 333 s each on 4 vCPUs (AMD EPYC).", "ωB97X-D3(BJ) relaxations of a cation, with its vibrations, and its single points in four functionals and with spin–orbit coupling, in PySCF, 2 runs (4 to 9 atoms): 17 to 185 s each on 4 vCPUs (AMD EPYC, Intel Xeon).", "ωB97X-D3(BJ) relaxations of an anion, with its vibrations, and its single points in four functionals and with spin–orbit coupling, in PySCF, 2 runs (4 to 9 atoms): 29 to 236 s each on 4 vCPUs (AMD EPYC).", "ωB97X-D3(BJ) relaxations of a neutral species, with its vibrations, and its single points in four functionals and with spin–orbit coupling, and its ions at that structure, its Hartree–Fock orbitals and its dipole in small fields, in PySCF (23 atoms): 1,664 s on 8 vCPUs (AMD EPYC).", "ωB97X-D3(BJ) relaxations of a cation, with its vibrations, and its single points in four functionals and with spin–orbit coupling, in PySCF (23 atoms): 839 s on 8 vCPUs (AMD EPYC).", "ωB97X-D3(BJ) relaxations of an anion, with its vibrations, and its single points in four functionals and with spin–orbit coupling, in PySCF (23 atoms): 1,945 s on 8 vCPUs (AMD EPYC)."]}